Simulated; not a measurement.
{"what": "The passage of one Mn atom through monolayer 1H-TaS₂ with no defect.", "series": ["Metals through monolayer 1H-TaS₂ with no defect (the metal changes)", "Mn through openings in monolayer 1H-TaS₂ (the opening changes)", "Mn through sheets with no defect (the sheet changes)"], "method": "Plane-wave PAW DFT in our DFT code, with a smooth cutoff about 480 eV, Gaussian smearing of 0.1 eV, a dipole correction and a search for lower electronic states at each minimum and top. Structures, and every value that names no other method, are from rev-vdW-DF2 on a shifted 2×2 k-mesh, at its own lattice constant. The values of r²SCAN+rVV10, RPBE are single points at those structures, and not their own minima or saddles. RPBE has no dispersion. In our tests r²SCAN+rVV10 made cells of this sheet magnetic with no guest, which is probably false and makes that method's values noisy. Each value under energies includes the change that rev-vdW-DF2 gave on a shifted 4×4 k-mesh. The periodic cell is neutral, with one guest, and the sheet free-standing, with no substrate, metal film or field. Energies are static, with no zero-point or thermal terms, and with collinear spin and no spin–orbit coupling.", "search": "The learned potential PET-MAD-S 1.6 proposed the structures: it dropped the atom on up to ten spots of each face (or of one, where they're alike) and put it at 16 random places in the sheet, all within 2.5 Å of the cell's middle, and relaxed 15 ways through, of which 2 had their minima relaxed in DFT. The minima and tops given here were then relaxed in rev-vdW-DF2, with every atom free and the cell fixed, the tops by a climbing elastic band. The atom was also dropped on any of the usual sites that those lacked in rev-vdW-DF2 itself. The path is the lowest over all those hops, which may be joined through copies by symmetry. Hops that looked far lower than the highest weren't climbed. No path was tried on which the atom stays behind in place of one of the sheet's, so a lower route may exist. The landings and the path were chosen on the coarser k-mesh. In choosing the deepest minimum, one more within 0.15 eV of the lowest was also compared on the finer one.", "lab_check": "The barriers are unchecked, as we found no measured one for a metal's passage through a known opening. Against related measurements, mostly on supported sheets or bulk crystals, r²SCAN+rVV10 missed two of our marks. Taking a top under the free atom's energy plus 0.3 eV as passable, it gave 4 of 5 reported outcomes (3 of them inferred with DFT's help), but not the only one that was blocked, Au at bilayer silica. For K on graphene it gave a binding 46% (0.46 eV) stronger, and a height just over 7% lower, than those on graphite, against marks of 25% and 7%. It met our marks on 6 bond lengths in graphene's holes (1.2% off on average; 4 are EXAFS fits of N-doped carbon powders) and on adatoms' sites and magnetism (5 of 6 right, but not Co's site).", "known_errors": "The search can miss a lower path or minimum. A second one, with other random starts and twice the effort, moved 5 of 58 random cases' barriers by over 0.1 eV: one down by 0.4 eV (53%), and four up by 8 to 14%. Another learned potential led DFT to a barrier over 0.1 eV lower in 2 of 27 (by 4 to 5%), and to such a deeper minimum in 1 of 28 (by 7% of its binding). Cells about twice as large moved 10 barriers by 0.05 eV on average (1.5% of their mean, but 45% of the smallest), and their binding energies by up to 7%, though the cases that depend most on the k-mesh weren't among them. In 4 cases VASP, on the same structures, differed by up to 0.02 eV in the barrier (at most 8%) and up to 0.13 eV in the binding energy (29% of that one).", "definitions": "A minimum counts if the guest has pulled none of the sheet's atoms from its place, or else only where no other was found. A landing is the lowest such one that an atom dropped from that side relaxed into, which can lie within the sheet, or at which the proposed paths stopped at over 2.1 Å from the middle on that side, if the way from there has the same top. A barrier is the path's top over that landing, so it leaves out the energy to get away again afterwards. The binding energy is the free atom's and the empty sheet's, less that of the deepest minimum that counts, which needn't lie on the path. A height is over the sheet's middle plane, as that lies about the atom. The solid metal is Mn started in its antiferromagnetic γ form, which in r²SCAN+rVV10 slides to bcc.", "empty_sheet": {"cell": "Ta16S32", "unstrained_lattice_constant_A": 3.325, "faces_are_alike": true, "widest_straight_channel_radius_to_the_nuclei_A": 1.92, "cell_moment_muB": {"rev-vdW-DF2": 0.0, "r²SCAN+rVV10": 0.02, "RPBE": 0.05}, "work_function_of_the_upper_face_eV": 6.12}, "free_atom_moment_muB": {"rev-vdW-DF2": 5.0, "r²SCAN+rVV10": 5.0, "RPBE": 5.0}, "outcome": "In rev-vdW-DF2 the cell's moment is 4 μB at the upper landing and 0 at the top, so the barrier assumes that the spin changes freely on the way.", "energies": {"barrier_from_above_eV": {"rev-vdW-DF2": 2.9, "r²SCAN+rVV10": 3.9, "RPBE": 3.31}, "binding_energy_eV": {"rev-vdW-DF2": 3.62, "r²SCAN+rVV10": 3.35, "RPBE": 2.99}, "top_over_the_free_atom_eV": {"rev-vdW-DF2": -0.71, "r²SCAN+rVV10": 0.55, "RPBE": 0.32}, "deepest_minimum_over_the_solid_metal_eV": {"rev-vdW-DF2": 0.32}, "top_over_the_solid_metal_eV": {"rev-vdW-DF2": 3.22}}, "agreement": {"barrier_from_above": "The 3 functionals span 1.00 eV (34% of rev-vdW-DF2's value), and agree on the sign.", "binding_energy": "The 3 functionals span 0.63 eV (17% of rev-vdW-DF2's value), and agree on the sign.", "top_over_the_free_atom": "The 3 functionals span 1.26 eV (177% of rev-vdW-DF2's value), and differ in sign."}, "rates": {"about": "log₁₀ of the passages a second of an atom at the upper landing, by Arrhenius's law with an assumed, and not calculated, attempt frequency of 10¹³ per second. It leaves out getting away on the far side, and the atom's leaving by easier ways.", "at_100_C": {"rev-vdW-DF2": -26.2, "r²SCAN+rVV10": -39.7, "RPBE": -31.7, "spread_in_decades": 13.5}, "at_400_C": {"rev-vdW-DF2": -8.7, "r²SCAN+rVV10": -16.2, "RPBE": -11.8, "spread_in_decades": 7.5}}, "landing_from_above": {"height_A": 2.23, "nearest_neighbours_A": {"S": [2.19, 2.19, 2.2], "Ta": [2.96, 2.96, 2.96]}, "guest_hirshfeld_moment_muB": 3.54, "guest_bader_charge_e": 0.88, "largest_move_of_a_sheet_atom_A": 0.19, "cell_moment_muB": {"rev-vdW-DF2": 4.43, "r²SCAN+rVV10": 4.96, "RPBE": 4.79}, "about_the_moments": "On the finer k-mesh rev-vdW-DF2 gives the cell 4.12 μB, so these moments, and the splitting of any levels, come partly from the coarser one.", "work_function_of_the_upper_face_eV": 5.61}, "top_of_the_path": {"height_A": 0.3, "nearest_neighbours_A": {"S": [2.23, 2.3, 2.34, 2.41, 2.42], "Ta": [2.31, 2.36, 2.45]}, "guest_hirshfeld_moment_muB": 0.77, "guest_bader_charge_e": 0.47, "sheet_bonds_opened": ["S–Ta from 2.48 to 3.33 Å"], "largest_move_of_a_sheet_atom_A": 0.61, "cell_moment_muB": {"rev-vdW-DF2": 0.37, "r²SCAN+rVV10": 0.89, "RPBE": 0.26}, "work_function_of_the_upper_face_eV": 5.91, "energy_of_bending_the_sheet_alone_eV": 3.26}, "path": {"about": "From above to below, in rev-vdW-DF2, without the finer mesh. Energies count from the landing from above, and the images' include the smearing's entropy.", "steps": [{"minimum_eV": 0.0, "height_A": 2.23, "nearest_neighbours_A": {"S": [2.19, 2.19, 2.2], "Ta": [2.96, 2.96, 2.96]}}, {"hop": "a copy of another by symmetry", "top_eV": 2.94, "images_height_A": [2.22, 1.79, 1.16, 1.78, 2.06, 1.35, 0.75, 0.3, 0.0], "images_eV": [0.01, 0.98, 1.44, 0.99, 0.27, 1.59, 2.65, 2.93, 1.68], "images_cell_moment_muB": [4.2, 3.2, 0.9, 3.2, 4.0, 2.5, 2.1, 0.4, 0.0], "its_dips_relaxed": [{"minimum_eV": 0.0, "height_A": 2.23, "nearest_neighbours_A": {"S": [2.19, 2.19, 2.2], "Ta": [2.96, 2.96, 2.96]}}]}, {"minimum_eV": 1.71, "height_A": -0.0, "nearest_neighbours_A": {"S": [2.35, 2.35, 2.35, 2.35, 2.35, 2.35], "Ta": [2.38, 2.38, 2.38]}}, {"hop": "climbed", "top_eV": 2.94, "images_height_A": [-0.0, -0.3, -0.75, -1.35, -2.06, -1.78, -1.16, -1.79, -2.22], "images_eV": [1.68, 2.93, 2.65, 1.59, 0.27, 0.99, 1.44, 0.98, 0.01], "images_cell_moment_muB": [0.0, 0.4, 2.1, 2.5, 4.0, 3.2, 0.9, 3.2, 4.2], "its_dips_relaxed": [{"minimum_eV": 0.0, "height_A": -2.23, "nearest_neighbours_A": {"S": [2.19, 2.19, 2.2], "Ta": [2.96, 2.96, 2.96]}}]}, {"minimum_eV": 0.0, "height_A": -2.23, "nearest_neighbours_A": {"S": [2.19, 2.19, 2.2], "Ta": [2.96, 2.96, 2.96]}}]}, "structures": {"about": "Cartesian positions in Å, from rev-vdW-DF2, of the guest and of 24 of the sheet's atoms about its way.", "cell": [[13.302, 0.0, 0.0], [-6.651, 11.52, 0.0], [0.0, 0.0, 17.0]], "empty": ["Ta 0.00 1.92 0.00", "S 1.66 0.96 1.57", "S 1.66 0.96 -1.57", "S 0.00 3.84 1.57", "S 0.00 3.84 -1.57", "Ta 3.34 -3.84 0.00", "Ta 1.66 -0.96 0.00", "S 3.32 -1.92 1.56", "S 3.32 -1.92 -1.56", "Ta 3.31 1.92 0.00", "Ta -3.32 -3.83 0.00", "S -1.67 -4.80 1.57", "S -1.67 -4.80 -1.56", "S -3.33 -1.92 1.57", "S -3.33 -1.92 -1.57", "Ta -3.33 1.92 0.00", "S -1.66 0.96 1.57", "S -1.66 0.96 -1.57", "Ta -0.01 -3.83 0.00", "S 1.66 -4.80 1.55", "S 1.66 -4.80 -1.55", "Ta -1.67 -0.96 0.00", "S 0.00 -1.92 1.57", "S 0.00 -1.92 -1.57"], "landing_from_above": ["Mn 0.01 0.00 2.29", "Ta -0.01 1.95 0.06", "S 1.82 1.05 1.63", "S 1.65 0.96 -1.48", "S 0.00 3.88 1.59", "S 0.00 3.82 -1.54", "Ta 3.29 -3.84 0.00", "Ta 1.69 -0.98 0.06", "S 3.36 -1.94 1.59", "S 3.32 -1.92 -1.54", "Ta 3.40 1.95 -0.03", "Ta -3.31 -3.84 0.00", "S -1.67 -4.84 1.53", "S -1.68 -4.79 -1.60", "S -3.36 -1.94 1.59", "S -3.31 -1.91 -1.54", "Ta -3.37 1.95 -0.03", "S -1.82 1.05 1.65", "S -1.65 0.95 -1.49", "Ta 0.01 -3.92 -0.03", "S 1.67 -4.84 1.55", "S 1.68 -4.79 -1.61", "Ta -1.69 -0.97 0.06", "S 0.00 -2.10 1.63", "S 0.00 -1.91 -1.47"], "top_of_the_path": ["Mn 0.10 -0.24 0.34", "Ta -0.14 2.17 -0.01", "S 1.59 0.96 1.67", "S 1.48 0.83 -1.34", "S -0.03 3.93 1.59", "S -0.01 3.96 -1.60", "Ta 3.35 -3.97 0.05", "Ta 2.20 -1.19 0.14", "S 3.63 -2.07 1.75", "S 3.48 -2.03 -1.61", "Ta 3.31 1.82 0.10", "Ta -3.35 -3.87 -0.07", "S -1.70 -4.76 1.58", "S -1.60 -4.76 -1.52", "S -3.35 -1.88 1.42", "S -3.51 -2.05 -1.79", "Ta -3.40 1.95 -0.09", "S -1.67 0.91 1.49", "S -1.77 1.16 -1.76", "Ta 0.07 -3.86 0.14", "S 1.71 -4.86 1.65", "S 1.66 -4.77 -1.52", "Ta -2.10 -0.79 -0.34", "S 0.22 -1.98 1.73", "S -0.01 -1.84 -1.31"]}, "run_times": ["relaxation with rev-vdW-DF2 in our DFT code (3 atoms): 9 s on 8 vCPUs (AMD EPYC).", "starting structures, relaxed by the learned potential PET-MAD-S 1.6 (48 atoms): 29 s on 4 vCPUs (AMD EPYC).", "rev-vdW-DF2 relaxations in our DFT code, with searches for lower electronic states, 15 runs (48 to 49 atoms): 63 to 504 s each on 16 vCPUs (AMD EPYC).", "a search for resting places and paths, by the learned potential PET-MAD-S 1.6 (49 atoms): 1,333 s on 8 vCPUs (AMD EPYC).", "rev-vdW-DF2 climbing elastic band in our DFT code, with a search for lower electronic states at its top, 5 runs (49 atoms): 891 to 1,820 s each on 16 vCPUs (AMD EPYC).", "single points in our DFT code, with searches for lower electronic states, by rev-vdW-DF2, r²SCAN+rVV10, RPBE, 5 runs (1 to 49 atoms): 50 to 1,828 s each on 16 vCPUs (AMD EPYC, Intel Xeon 6975P-C).", "single points in our DFT code, with searches for lower electronic states, by rev-vdW-DF2 (48 atoms): 141 s on 16 vCPUs (AMD EPYC).", "rev-vdW-DF2 relaxation of the solid metal in our DFT code (2 atoms): 14 s on 8 vCPUs (AMD EPYC)."]}